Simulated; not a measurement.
{"formula": "Hf2NiN", "space_group": "Cmcm", "property": "orbital make-up of the electronic states", "method": {"name": "r²SCAN, with Löwdin's projections of the states", "program": "our DFT code", "known_error": "In our tests on 61 crystals, our DFT code and VASP agreed within 0.05 eV on a centre and 1 point on a share nine times in ten, but another choice of orbitals often changes a share by 10 to 60% of itself, and typically moves a centre by 0.1 eV, or by 0.3 for an early metal's d and 0.7 for a metal's p."}, "notes": ["Our DFT code projects the states on free atoms' orbitals, made orthogonal by Löwdin's method, and our own script averages over energy, so counts and shares are approximate.", "A shell's centre is the mean energy of the middle 80% of its filled states, over all its element's atoms, and its marks are the means around their 10% and 90% points. Its count includes its share of the bonds, so a formally empty shell has one too.", "What a shell has below the lowest energy that is counted, as in the 2s bands of N, O and F, is left out, so its count can be short.", "Energies are from the Fermi level, and states are counted down to −12 eV. A shell may have gaps between its marks, so its centre is a mean and needn't be a level. Weight in a distant band can pull a mark far out, and the centre too.", "Densities of states are of both spins, and are converged to about 5%, except beside narrow peaks and in dips. Those at the Fermi level are averaged over about 0.1 eV, so beside a steep edge they take in its tail.", "The rest of the states lies in shells that aren't named, such as most elements' outer s, or in no orbital, as between the atoms. Most metals' empty p shells aren't projected on, so their neighbours' counts and shares take in part of that weight.", "These states are calculated without spin–orbit coupling, which would split Hf 5d."], "values": {"filled_shells": {"Hf 5d": {"electrons_per_atom": 2.8, "centre_eV": -2.99, "lower_mark_eV": -6.2, "upper_mark_eV": -0.5}, "Ni 3d": {"electrons_per_atom": 8.8, "centre_eV": -2.06, "lower_mark_eV": -3.1, "upper_mark_eV": -0.9}, "N 2p": {"electrons_per_atom": 4.1, "centre_eV": -5.41, "lower_mark_eV": -7.0, "upper_mark_eV": -3.4}}, "states_at_the_fermi_level_per_eV_per_atom": 0.52, "mean_states_per_eV_per_atom_in_ranges_from_the_fermi_level": {"−1.5 to 0 eV": 0.78, "−0.3 to 0 eV": 0.49, "0 to 0.3 eV": 0.5, "0 to 1.5 eV": 0.43}, "shares_at_the_fermi_level_percent": {"Hf 5d": 63, "Ni 3d": 17, "N 2p": 6, "the rest": 14}, "states_at_the_fermi_level_per_eV_per_atom_of_its_element": {"Hf 5d": 0.65, "Ni 3d": 0.36, "N 2p": 0.12}}, "structure": {"cell": {"a": 3.186, "b": 15.847, "c": 4.419}, "sites": [["Hf", "4c", 0, 0.0895, 0.25], ["Hf", "4c", 0, 0.2959, 0.25], ["Ni", "4c", 0, 0.4601, 0.25], ["N", "4c", 0, 0.6976, 0.25]], "relaxed_in": "r²SCAN", "starting_structure": "a calculated one, made by putting other elements into a structure from the Materials Project or the Crystallography Open Database and relaxing it with the learned potential PET-OMat"}, "ground_state": {"method": "r²SCAN", "program": "our DFT code", "energy_above_hull_meV_per_atom": 91, "magnetic_order": "none"}, "notes_on_the_results": {"notes": ["Within 1.5 eV of the Fermi level the density of states, per eV and atom and averaged over about 0.1 eV, is highest (1.32) at −1.30 eV. It stays above half of that from −1.98 to −0.53 eV, which reaches beyond those 1.5 eV. Within 1.5 eV of the Fermi level it is lowest (0.34) at +0.55 eV."]}, "run_times": {"this_property": ["Our DFT code, r²SCAN single point with density of states (8 atoms, 968 k-points, 6,615-point k-mesh for the density of states): 33 s on 16 vCPUs (AMD EPYC)."]}}